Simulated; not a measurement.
{"formula": "La2PtZn", "space_group": "Amm2", "property": "electric field gradients and quadrupole couplings", "method": {"name": "r²SCAN", "program": "dft", "known_error": "These runs use's own PAW data, which differ from the ground state's."}, "notes": ["The gradients are for atoms at rest. Vzz is the tensor's principal value of largest size. A coupling is the size of eQVzz/h, for the isotope's tabulated quadrupole moment Q (Stone, IAEA, INDC(NDS)-0833, 2021). A site's number counts its element's sites in the structure's order.", "Spin–orbit coupling is left out, which can move the gradients at and beside Pt. In our tests it moved some heavy elements' by next to nothing, and Bi's in Bi₂Se₃ by over half.", "We haven't compared a gradient at Pt with measurement, so the known error doesn't cover it."], "caution": "Some of these results are doubtful; see the notes after them.", "values": {"sites": {"La1": {"Vzz_1e21_V_per_m2": 0.82, "asymmetry": 0.39, "isotope": "139La", "quadrupole_coupling_size_MHz": 4.09, "highest_NQR_line_MHz": 0.862}, "La2": {"Vzz_1e21_V_per_m2": 5.31, "asymmetry": 0.45, "isotope": "139La", "quadrupole_coupling_size_MHz": 26.5, "highest_NQR_line_MHz": 5.55}, "Pt": {"Vzz_1e21_V_per_m2": 26.6, "asymmetry": 0.04, "Vzz_axis": "along b"}, "Zn": {"Vzz_1e21_V_per_m2": 4.15, "asymmetry": 0.2, "isotope": "67Zn", "quadrupole_coupling_size_MHz": 12.2, "highest_NQR_line_MHz": 3.64}}}, "structure": {"cell": {"a": 4.56, "b": 4.046, "c": 11.424}, "sites": [["La", "2a", 0, 0, 0], ["La", "2b", 0.5, 0, 0.2722], ["Pt", "2a", 0, 0, 0.7046], ["Zn", "2b", 0.5, 0, 0.5623]], "relaxed_in": "r²SCAN", "starting_structure": "a calculated one from the Alexandria database"}, "ground_state": {"method": "r²SCAN", "program": "dft", "energy_above_hull_meV_per_atom": 37, "magnetic_order": "none"}, "notes_on_the_results": {"notes": ["By Löwdin's projections in the DFT code, Pt's d orbitals hold 9.02 electrons, and dxy + dx²−y² − (dxz + dyz)/2 − dz² is −0.02, with z along the axis of Vzz. These counts move charge from anions to cations, so they compare only between sites with like neighbours, and to about 0.03 electron. A positive imbalance makes Vzz more positive, but uneven p orbitals, which aren't counted, often outweigh it.", "The gradient at Pt is what is left of large parts that cancel.", "At La1, La2 and Zn, a coarser mesh of k-points may change the gradient by up to a quarter, or by 0.04 × 10²¹ V/m² where it is small.", "The remaining notes are on the crystal's structure and ground state.", "The crystal's relaxation began in space group Pm with 4 atoms in the primitive cell, and ended within 0.03 Å of the higher symmetry of space group Amm2.", "Another structure of this formula, one from Alexandria in space group P2_1/m, lies 13 meV per atom below the crystal."]}, "run_times": {"this_property": ["r²SCAN single point with electric field gradients (4 atoms, 9,520 k-points): 68 s on 16 vCPUs (Intel Xeon).", "r²SCAN single point with electric field gradients on a coarser k-mesh as a check (4 atoms, 3,640 k-points): 2.1 min on 4 vCPUs (Intel Xeon).", "r²SCAN single point (4 atoms, 2,040 k-points): 29 s on 16 vCPUs (AMD EPYC).", "Together these used 34 vCPU-minutes."]}}